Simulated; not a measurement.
{"formula": "Y3C2", "space_group": "R-3m", "property": "relaxed structure and formation energy", "method": {"name": "r²SCAN+rVV10", "program": "dft", "known_error": "On layered crystals in our tests, it missed measured formation enthalpies by 0.08 eV per atom and volumes by 1.9% on average. Its competing phases and elements may have used any of our builds. Put on one zero, their energies agreed within 0.13 meV per atom in nine of ten, but about one magnetic run in fifty ended in another state."}, "notes": ["A learned potential took the relaxation's first steps, and DFT finished it. No distortion of lower symmetry was looked for, except any that an order of spins or orbitals brings, so the crystal may be unstable against one.", "The hull is built from a list of measured and predicted phases of these elements, in the same method. Most of those were relaxed by a learned potential and then loosely by DFT, which in a few left the potential's cell as it was.", "In our tests the cohesive energies of 22 transition metals missed by 0.4 eV per atom on average, and a compound carries its elements' errors in proportion.", "The states at the Fermi level are averaged over about 0.1 eV.", "A label such as Y1 counts that element's sites, in the structure's order."], "structure": {"cell": {"a": 3.62, "c": 28.055}, "sites": [["Y", "3a", 0, 0, 0], ["Y", "6c", 0, 0, 0.236], ["C", "6c", 0, 0, 0.3901]], "relaxed_in": "r²SCAN+rVV10", "before_relaxation": {"source": "a calculated one from the Alexandria database", "space_group": "R-3m", "cell": {"a": 3.637, "c": 28.178}, "sites": [["Y", "3a", 0, 0, 0], ["Y", "6c", 0, 0, 0.2361], ["C", "6c", 0, 0, 0.3901]]}}, "values": {"formation_energy_eV_per_atom": -0.427, "energy_above_hull_meV_per_atom": 21, "cohesive_energy_eV_per_atom": 6.12, "band_gap_eV": 0.0, "states_at_fermi_level_per_eV_per_atom": 0.27, "unenhanced_sommerfeld_coefficient_mJ_per_K2_per_mol_of_atoms": 0.64, "density_g_per_cm3": 4.55, "volume_Å3_per_atom": 21.23, "magnetic_order": "none", "dimensions_of_bonding": 2, "is_polar": false, "nearest_neighbours_Å": {"Y–C": 2.38}, "neighbours": {"Y1": "6 C at 2.63 Å and 12 Y (6 at 3.44 and 6 at 3.62 Å) [YC₆ octahedron]", "Y2": "3 C at 2.38 Å and 9 Y (3 at 3.44 and 6 at 3.62 Å)", "C": "6 Y (3 at 2.38 and 3 at 2.63 Å)"}, "lowest_mixture_of_other_formulas": [{"formula": "Y2C", "space_group": "R-3m", "share_of_atoms": 0.72, "formation_energy_eV_per_atom": -0.428, "structure_is_from": "the Materials Project"}, {"formula": "Y3C4", "space_group": "P4/mnc", "share_of_atoms": 0.28, "formation_energy_eV_per_atom": -0.499, "structure_is_from": "the Materials Project"}], "energy_above_that_mixture_meV_per_atom": 21}, "notes_on_the_results": {"notes": ["Through its 6 C, Y1 shares edges with 12 Y, and corners with 6 Y (Y–C–Y 171°). Through its 3 C, Y2 shares edges with 3 Y, and corners with 9 Y (Y–C–Y 99 to 171°).", "The strongest bonds, judged by their lengths, form layers, and the shortest contact between those is Y–Y at 4.42 Å.", "The formation energy is relative to hcp Y (ferromagnetic in r²SCAN+rVV10, unlike the real metal; the moments lower that metal by about 40 meV per Y atom) and graphite.", "Another structure of this formula, one from Alexandria in space group P-3m1, lies 8 meV per atom below the crystal. That structure has a formation energy of −0.434 eV per atom and 21.0 Å³ per atom, and is listed with 5 atoms in its primitive cell. On its own mesh of k-points, that structure's gap is zero in r²SCAN+rVV10.", "No lower state came from starting with parallel spins."]}, "run_times": {"relaxation_and_ground_state": ["The learned potential PET-MAD, first guess at the structure, which DFT may not use (5 atoms): 19 s on 4 vCPUs (Intel Xeon).", "r²SCAN+rVV10 single point, 4 runs (5 atoms): from 6 s (432 k-points, light settings) to 11 s (432 k-points, spin-polarised, light settings) on 4 vCPUs (AMD EPYC), summing to 36 s.", "r²SCAN+rVV10 relaxation (5 atoms, 432 k-points, 6 steps): 12 s on 4 vCPUs (AMD EPYC).", "r²SCAN+rVV10 relaxation (5 atoms, 1,024 k-points, 5 steps): 9 s on 16 vCPUs (AMD EPYC).", "r²SCAN+rVV10 single point with band energies (5 atoms, 512 k-points, bands at 267 k-points): 6 s on 16 vCPUs (AMD EPYC).", "Together these used 8.5 vCPU-minutes."]}}